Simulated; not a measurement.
{"formula": "Zn2Ga2Sn", "space_group": "I4/mmm", "property": "Mössbauer parameters", "of": {"nucleus": "119Sn"}, "method": {"name": "r²SCAN", "program": "dft", "known_error": "In our tests its isomer shifts missed 27 measured ones by 0.12 mm/s on average, and its splittings were typically a quarter off, and too large for tin(II)."}, "notes": ["The parameters are for atoms at rest. Velocities are for the γ ray of 23.87 keV. The splitting has the sign of eQVzz, for the excited level's tabulated quadrupole moment Q of −132 mb (Stone, IAEA, INDC(NDS)-0833, 2021).", "The isomer shift is against CaSnO₃ or SnO₂, from the density at the nucleus by a straight line that is fitted to the measured shifts of 27 sites. How well it ranks similar crystals hasn't been tested.", "Spin–orbit coupling is left out, which can move the gradients at and beside Sn. In our tests it moved some heavy elements' by next to nothing, and Bi's in Bi₂Se₃ by over half.", "The remaining notes are on the crystal's structure and ground state.", "r²SCAN puts grey tin, the reference for Sn, about 0.1 eV per atom too far below white tin, the metal (against the real difference in Mehl et al., arXiv:2010.07168). So a metal's formation energy can be about 0.1 eV too high for each Sn atom, as our fit to measured intermetallics also finds, with a wide scatter. That changes its energy above the hull only where elemental Sn is a competing phase."], "structure": {"cell": {"a": 4.008, "c": 11.667}, "sites": [["Zn", "4e", 0, 0, 0.3953], ["Ga", "4d", 0, 0.5, 0.25], ["Sn", "2a", 0, 0, 0]], "relaxed_in": "r²SCAN", "starting_structure": "a calculated one from the Alexandria database"}, "values": {"sites": {"Sn": {"isomer_shift_mm_per_s": 2.97, "quadrupole_splitting_mm_per_s": -0.53, "Vzz_1e21_V_per_m2": 6.35, "asymmetry": 0, "Vzz_axis": "along c"}}}, "ground_state": {"method": "r²SCAN", "program": "dft", "energy_above_hull_meV_per_atom": 117, "magnetic_order": "none"}, "notes_on_the_results": {"notes": ["At Sn, a coarser mesh of k-points changes the quadrupole splitting by 0.05 mm/s.", "By Löwdin's projections, Sn's valence shell holds 1.81 s and 2.59 p electrons, of which the p orbital along the axis of Vzz holds 0.71 electrons, and the two across it 0.94 each on average. These counts move charge from anions to cations, so they compare only between sites with like neighbours, and to about 0.03 electron. In our tests such counts followed large changes of a gradient, but not always those of about 10%. In a few test crystals an s electron was worth about +3.6 mm/s of shift, and a p electron −0.4."]}, "run_times": {"this_property": ["r²SCAN single point with electric field gradients, 2 runs (5 atoms): 13 s (2,048 k-points) and 22 s (4,000 k-points) on 4 vCPUs (AMD EPYC).", "r²SCAN single point (5 atoms, 972 k-points): 11 s on 4 vCPUs (AMD EPYC).", "Together these used 3.1 vCPU-minutes."]}}